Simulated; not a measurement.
{"formula": "Mg2SiO4", "space_group": "Fd-3m", "property": "point defect", "of": {"defect": "interstitial O"}, "method": {"name": "r²SCAN supercell at one k-point, searched from several starting structures in PBEsol, corrected for its size, and set against HSE06's band edges", "program": "VASP 6.6.1, with our DFT code for the band edges and the permittivity, and pydefect 0.10.1 for the correction", "known_error": "This sort of defect wasn't checked systematically, but donors' levels deeper than 0.1 eV were 0.4 eV from measured ones on average, and anion vacancies' 0.6 eV; formation energies were 0.5 eV off for Schottky and Frenkel pairs, nearly all in halides, and a like calculation of neutral oxygen vacancies was 0.8 eV off."}, "notes": ["The remaining notes are on the crystal's structure and ground state.", "A real form can lie above another if it is made at high pressure or temperature. DFT can also misrank two forms, as r²SCAN puts rutile above anatase, and hcp Co above bcc.", "The gap in r²SCAN is typically 20 to 30% too narrow, by our tests."], "caution": "Some of these results are doubtful; see the notes after them.", "values": {"host_band_gap_eV": 6.98, "stable_charges": [1, 0, -2], "further_charges_may_be_stable": true, "transition_levels": [{"charges": "+1/0", "above_valence_band_eV": 1.18, "below_conduction_band_eV": 5.8}, {"charges": "0/-2", "above_valence_band_eV": 4.73, "below_conduction_band_eV": 2.26}], "formation_energy_with_fermi_level_at_valence_band_top_eV": {"+1": 3.06, "0": 4.24, "-1": 9.44, "-2": 13.69}, "formation_energy_with_fermi_level_in_mid_gap_eV": 4.24, "growth_for_these_energies": {"favours_the_defect": "most", "chemical_potentials_from_elements_at_0_K_eV": {"O": -1.22}, "in_equilibrium_with": ["the phases into which the crystal would decompose, in its place", "solid Mg₁₄Si₅O₂₄", "solid MgSiO₃ from the Materials Project", "solid Mg₃₂Si₁₆O₆₃(O₂)"]}, "opposite_growth": {"chemical_potentials_from_elements_at_0_K_eV": {"O": -3.35}, "in_equilibrium_with": ["the phases into which the crystal would decompose, in its place", "solid Mg₁₄Si₅O₂₄", "solid MgSiO₃ from the Materials Project", "solid Mg₃₂Si₁₆O₆₃"], "adds_to_formation_energy_eV": 2.13}, "unpaired_electrons": {"+1": 1, "0": 0, "-2": 0}, "capture_of_a_carrier": {"charge_before": -2, "captures": "hole", "zero_phonon_line_eV": 4.25, "relaxation_energy_eV": 1.31, "mean_phonon_energy_meV": 74, "huang_rhys_factor": 17.7, "classical_barrier_to_nonradiative_capture_eV": 1.65, "emission_peak_if_radiative_eV": 2.94, "emission_width_at_300_K_eV": 0.78}}, "structure": {"origin_choice": 2, "cell": {"a": 8.061}, "sites": [["Mg", "16c", 0, 0, 0], ["Si", "8b", 0.375, 0.375, 0.375], ["O", "32e", 0.2558, 0.2558, 0.2558]], "relaxed_in": "r²SCAN", "starting_structure": "a calculated one from the Materials Project"}, "ground_state": {"method": "r²SCAN", "program": "our DFT code", "energy_above_hull_meV_per_atom": 55, "magnetic_order": "none"}, "notes_on_the_results": {"notes": ["Charges from +2 to −2 were calculated, in a supercell of 84 atoms whose images lie 9.9 Å apart. There, at one mean-value k-point, away from Γ, VASP relaxed 17 defect structures with PBEsol, and then, with r²SCAN, the best at each charge that the defect held. A relaxation stops, often at its first step in the second functional, once it is predicted to gain under 4 meV more in the first or 8 meV in the second, and that gain is counted. One that runs out of steps may have up to 50 meV left. The size correction (after Kumagai and Oba) uses a static permittivity of 7.5.", "Aligned by the mean electrostatic potential, HSE06's valence-band top lies 0.89 eV below r²SCAN's, and its conduction-band bottom 0.13 eV above r²SCAN's, whose gap is 5.95 eV with the supercell's settings. Unless it is said below, a deep level stays put while those edges move, so its depth changes by that edge's shift.", "The level (0/−2) takes more than one electron at once (negative U), and there the charge −1 lies 0.47 eV higher.", "At a charge of −2, it has 2 Si at 1.68 Å and 1 Mg at 2.09 Å. At a charge of 0, it has 1 O at 1.41 Å and 1 Si at 1.62 Å. At a charge of +1, with one unpaired electron and 60% of the atoms' spin on two O, it has 1 O at 1.35 Å. At a charge of +2, it has 1 O at 1.35 Å.", "These energies put the crystal 27 meV per atom above its competing phases of other formulas, which is within the functional's error, so it is taken as level with them, which narrows the chemical potentials' range or fixes them. From its element at 0 K, whatever else that would form, it costs 1.22 eV less.", "At a charge of −2 the defect can capture a hole from the valence-band top, which frees 4.25 eV. The atoms then move, by 2.1 amu^½ Å in mass-weighted distance, and give 1.31 eV to phonons, so the emission peaks at 2.94 eV. Of that relaxation, 0.43 eV is the correction for the cell's size, mostly for the ions' polarisation beyond it. The motion and its forces are only those within the cell. By the forces that set off that motion, the phonons' mean energy is 74 meV, and so the Huang–Rhys factor is 18. That makes the band 0.73 eV wide at half its height in the cold, and 0.78 eV at 300 K. The two states' parabolas cross 1.6 eV up, which is the classical barrier to capture without light. Any error in HSE06's gap passes into these energies. This capture is at the level (−1/−2), 4.25 eV above the valence-band top and 2.73 eV below the conduction-band bottom. That isn't among the levels above, since the state at a charge of −1 misses being stable by 0.47 eV where it comes nearest. In that state, with one unpaired electron and 91% of the atoms' spin on three O, it has 2 Si at 1.82 Å, 2 Mg at 2.01 to 2.51 Å and 2 O at 2.01 Å. Stiff modes rule the phonons' mean energy, so the Huang–Rhys factor is a lower bound. The hole is taken from its band's edge, though by this method it first traps itself in this crystal, by 0.84 eV, which would lower the zero-phonon line by as much. In our tests in GaN, this method's emission peaks were 0.15 to 0.9 eV too low.", "At a charge of +2, but for the move of the valence-band top to HSE06's, holes are bound hardly more deeply than in the perfect crystal, if at all, and may lie on the host. So that charge isn't counted. Whether a charge more positive than +1 is stable isn't known, since that turns on an energy that this method can't give.", "These numbers aren't settled, and are only for information. With the Fermi level at the valence-band top, the formation energy came out at 2.84 eV at a charge of +2. Counted from the valence-band top, the runs put the level (+2/+1) at 0.22 eV.", "O₂ is taken as no richer than at 1000 K and 1 bar, and all else is at 0 K. With the Fermi level less than 0.14 eV below the conduction-band bottom its energy is below zero, so it would form until it had pushed the Fermi level back.", "Each charge's spin was chosen at a k-point that splits degenerate levels, and in PBEsol unless another came close there, so a higher one may be the true one. Only its likeliest places were calculated, so a lower one may have been missed. Only the nearest neighbours are listed, so longer bonds may be left out. HSE06 often makes so wide a gap too narrow, by a few tenths of an eV or, in the widest, by over 2 eV, so levels may lie further from one edge or both than is given, and one just inside the true gap may be missed. The edges' error also passes into the formation energies of charged states, and of those with a shallow or localised carrier.", "The remaining notes are on the crystal's structure and ground state.", "The crystal lies 55 meV per atom above another structure of this formula, a measured one (COD 9014297) in space group Pnma."]}, "run_times": {"this_property": ["Our DFT code, r²SCAN single point (14 atoms, 4×4×4 k-mesh): 2 s on 4 vCPUs (AMD EPYC 9R45).", "Our DFT code, HSE06 single point with band energies (14 atoms, 4×4×4 k-mesh, bands at 1 k-point): 18 s on 16 vCPUs (AMD EPYC).", "Our DFT code, r²SCAN single point with band energies (14 atoms, 5×5×5 k-mesh, bands at 4 k-points): 6 s on 4 vCPUs (AMD EPYC).", "Our DFT code, r²SCAN DFPT Γ-point phonons, permittivity and Born charges with their ground state (14 atoms, 4×4×4 k-mesh, further k-points of its own for the field's response): 22 s on 4 vCPUs (AMD EPYC 9R45).", "pydefect, finite-size charge corrections, 18 runs: 2 to 3 s each on 4 vCPUs (AMD EPYC), summing to 38 s.", "Its runs, timed or not, include those on the perfect crystal, and any on an element, but not those behind its hull of competing phases."]}}